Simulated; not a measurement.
{"material": "amorphous La₀.₆Lu₀.₄O₁.₅ on monolayer MoS₂", "family": "amorphous insulators on monolayer channels", "design": {"channel": "MoS2", "host": "La", "guest": "Lu", "share": 0.4, "nitrogen": 0}, "what": "one periodic stack of amorphous La₀.₆Lu₀.₄O₁.₅ and monolayer MoS₂, with two interfaces", "formula": "La24Lu16Mo12H8O64S24", "method": "A stack is periodic, with one perfect trigonal prismatic sheet of 12 formula units between the two faces of a film of the insulator. The film was melted and quenched alone by the learned potential PET-MAD, with every mass set to 25 u, and four hydrogens on each face, which extra anions balance (two H₂O in an oxide). Restraints kept it within 21 Å, the anions apart, and each hydrogen on an anion near its face. That potential, with D3's dispersion, laid the sheet on the film and set the stack's height. Then r²SCAN+rVV10 relaxed its atoms for up to about eight steps at Γ, and r²SCAN at one other k-point lined up the sheet and the film's middle by the potentials at their atoms. The insulator's edges are medians over 6 cells of the glass alone, which PET-MAD quenched and r²SCAN relaxed. They are from PBE0 with 1/ε∞ of exact exchange, in one snapshot of PET-MAD's zero-point and 300 K vibrations. The sheet is cut from the 2H crystal, as r²SCAN+rVV10 relaxes that. Its edges are the free sheet's in HSE06, each moved as spin–orbit coupling moves r²SCAN's. The code is our DFT code, but for the crystal, the spin–orbit shifts and the glass's ε∞, which are VASP's.", "check_against_measurements": {"summary": "This method failed its check, against 20 barriers for holes by photoemission on MoS₂ and WS₂ of one or more layers. A change of insulator was 1.31 eV off (root mean square), where 0.5 was allowed and predicting no change gives 1.28. The values were 1.0 eV off, and the worst, one each of TiO₂ and ZnO, 2.5 eV. Three changes of channel on silica were 0.95 eV off, against 0.57. Six conduction edges by internal photoemission were from 0.4 eV too low to 1.4 eV too high. These figures are from before hydrogen was tethered to the anions in the melt. The channel's gap, which the barrier for electrons subtracts, is unchecked, as are the density, the permittivity and the bonds.", "properties": {}}, "caveats": ["The barriers rest on the dipoles of the film's faces, which the potential and the assumed amount of hydrogen set, and the standard errors leave that out. The potential feels no long-range field, and nothing keeps a film unpolarised. So a stack's barriers are for the film's middle, between faces whose own can differ by 2 eV. An insulator that is grown on a sheet may meet it quite differently, and its screening of the sheet's gap isn't included.", "A stack has a gap if r²SCAN gives it over 0.3 eV at its one k-point. The others are averaged in, and the mean is unsound if they are the majority.", "By our own rule, a cell is partly crystallised if its cations' strongest Bragg peak is over half a perfect crystal's. Glassy ones have 0.15 to 0.4 of it, and some lie between.", "The hybrid's gaps of these glasses can miss those of real films by about 2 eV either way. Silica's is 9.9 eV against a measured 8.9 (Afanas'ev and Stesmans, 2000).", "The quick quench leaves defects in some films, such as molecules of water, or silicon with under four anions."], "this_stack": {"electron_barrier_ev": 3.712, "hole_barrier_ev": -0.553, "r2scan_gap_at_one_k_point_ev": 0.728}, "mean_of_all_stacks": {"electron_barrier_ev": 3.672, "hole_barrier_ev": -0.515, "percent_with_a_gap": 87.5}, "partly_crystallised": false, "strongest_bragg_peak_of_the_cations": 0.313, "closest_pair_across_without_hydrogen": {"atoms": "S–O", "angstrom": 2.78}, "hydrogens_on_no_anion": 0, "oxygens_with_two_or_more_hydrogens": 0, "quench_ps": 15.0, "structure_from_learned_potential": {"lattice_angstrom": [[11.0, 0.0, 0.0], [-5.5, 9.526, 0.0], [0.0, 0.0, 24.717]], "sites_fractional": [["Mo", 0.1916, 0.6773, 0.0539], ["S", 0.8596, 0.3425, 0.9909], ["S", 0.8544, 0.3395, 0.1157], ["Mo", 0.3587, 0.0108, 0.0532], ["S", 0.0238, 0.6747, 0.9911], ["S", 0.0247, 0.6788, 0.1163], ["Mo", 0.1948, 0.1787, 0.0545], ["S", 0.8597, 0.8441, 0.99], ["S", 0.8593, 0.8459, 0.1144], ["Mo", 0.3591, 0.5101, 0.054], ["S", 0.0319, 0.1827, 0.9928], ["S", 0.025, 0.1762, 0.1171], ["Mo", 0.5248, 0.8436, 0.0529], ["S", 0.1925, 0.5109, 0.9914], ["S", 0.1938, 0.5122, 0.1172], ["Mo", 0.5235, 0.3418, 0.0541], ["S", 0.1929, 0.0123, 0.9904], ["S", 0.1924, 0.0099, 0.116], ["Mo", 0.6911, 0.6759, 0.0529], ["S", 0.3591, 0.3447, 0.9911], ["S", 0.3593, 0.3447, 0.1175], ["Mo", 0.8583, 0.012, 0.0527], ["S", 0.5236, 0.6758, 0.9903], ["S", 0.5259, 0.6784, 0.1161], ["Mo", 0.6891, 0.1743, 0.0527], ["S", 0.357, 0.843, 0.9903], ["S", 0.3594, 0.8449, 0.1162], ["Mo", 0.8582, 0.509, 0.0541], ["S", 0.5237, 0.1771, 0.9901], ["S", 0.5242, 0.1754, 0.1164], ["Mo", 0.0262, 0.8442, 0.0527], ["S", 0.6912, 0.5055, 0.9921], ["S", 0.6914, 0.5098, 0.1167], ["Mo", 0.0264, 0.3445, 0.0549], ["S", 0.6896, 0.0095, 0.9897], ["S", 0.6909, 0.0096, 0.1156], ["O", 0.073, 0.7522, 0.6853], ["O", 0.5802, 0.7354, 0.5412], ["O", 0.9018, 0.0799, 0.8896], ["O", 0.0742, 0.4833, 0.7196], ["La", 0.6813, 0.7552, 0.4582], ["O", 0.587, 0.9121, 0.4329], ["O", 0.3731, 0.1761, 0.7228], ["O", 0.0017, 0.5012, 0.2193], ["O", 0.1617, 0.0244, 0.3132], ["La", 0.6842, 0.6695, 0.7276], ["Lu", 0.8795, 0.5832, 0.2605], ["O", 0.4992, 0.3572, 0.3831], ["La", 0.3217, 0.6069, 0.5286], ["Lu", 0.6092, 0.5875, 0.5951], ["O", 0.5211, 0.3758, 0.5565], ["O", 0.8353, 0.6694, 0.3342], ["La", 0.9582, 0.2789, 0.5601], ["O", 0.2833, 0.3447, 0.2933], ["La", 0.3212, 0.3058, 0.7866], ["Lu", 0.6292, 0.2566, 0.5595], ["O", 0.2686, 0.4554, 0.8452], ["O", 0.9696, 0.6077, 0.4137], ["Lu", 0.7464, 0.4765, 0.3825], ["Lu", 0.2297, 0.8164, 0.6156], ["Lu", 0.1809, 0.9723, 0.7182], ["Lu", 0.3791, 0.4752, 0.3725], ["Lu", 0.4477, 0.8597, 0.75], ["O", 0.5145, 0.16, 0.6267], ["La", 0.0421, 0.3525, 0.8691], ["Lu", 0.0643, 0.1596, 0.3217], ["O", 0.8298, 0.6517, 0.5903], ["O", 0.2246, 0.323, 0.7043], ["O", 0.3595, 0.4918, 0.5984], ["O", 0.5435, 0.059, 0.3227], ["O", 0.2023, 0.0047, 0.6325], ["O", 0.2134, 0.0857, 0.8295], ["O", 0.3795, 0.7084, 0.2656], ["La", 0.9232, 0.5145, 0.6519], ["Lu", 0.7367, 0.4869, 0.8275], ["La", 0.9745, 0.1995, 0.7065], ["La", 0.9649, 0.904, 0.5934], ["O", 0.8401, 0.2675, 0.6529], ["O", 0.8709, 0.6984, 0.7902], ["O", 0.0236, 0.1435, 0.6109], ["O", 0.562, 0.4732, 0.6699], ["La", 0.5035, 0.6591, 0.8467], ["O", 0.925, 0.1891, 0.4672], ["O", 0.6953, 0.7897, 0.6458], ["O", 0.7972, 0.7147, 0.2311], ["La", 0.2858, 0.5541, 0.6787], ["O", 0.0913, 0.4893, 0.4988], ["O", 0.0934, 0.7974, 0.8677], ["Lu", 0.058, 0.81, 0.3604], ["La", 0.6121, 0.2407, 0.7092], ["O", 0.4537, 0.67, 0.7522], ["O", 0.9492, 0.9464, 0.3837], ["O", 0.7429, 0.3924, 0.2982], ["O", 0.8394, 0.0577, 0.3012], ["O", 0.2558, 0.1473, 0.4801], ["O", 0.1579, 0.2689, 0.3935], ["La", 0.7102, 0.0589, 0.8325], ["La", 0.3117, 0.9705, 0.4883], ["La", 0.7593, 0.8236, 0.3096], ["La", 0.4343, 0.8267, 0.3584], ["Lu", 0.0427, 0.0846, 0.4517], ["O", 0.63, 0.055, 0.7455], ["O", 0.7869, 0.4571, 0.7419], ["O", 0.7826, 0.2892, 0.3964], ["La", 0.3254, 0.9776, 0.8599], ["O", 0.1156, 0.8241, 0.542], ["O", 0.2781, 0.9162, 0.3945], ["O", 0.6975, 0.626, 0.8835], ["O", 0.2556, 0.58, 0.3639], ["O", 0.0089, 0.9959, 0.7377], ["O", 0.3979, 0.8219, 0.6656], ["La", 0.0408, 0.4126, 0.4111], ["O", 0.9039, 0.9053, 0.5025], ["O", 0.1467, 0.5916, 0.6085], ["O", 0.9422, 0.2073, 0.7986], ["O", 0.0078, 0.3414, 0.3153], ["Lu", 0.7008, 0.1209, 0.457], ["La", 0.342, 0.2605, 0.632], ["O", 0.8401, 0.4107, 0.5597], ["Lu", 0.1584, 0.5471, 0.2827], ["O", 0.7003, 0.5421, 0.4612], ["O", 0.5632, 0.6896, 0.3626], ["La", 0.9524, 0.9215, 0.8278], ["O", 0.5508, 0.4907, 0.7973], ["O", 0.4097, 0.5107, 0.4584], ["La", 0.5949, 0.9162, 0.6029], ["O", 0.7113, 0.1115, 0.544], ["O", 0.5921, 0.2346, 0.8475], ["O", 0.472, 0.8741, 0.8414], ["O", 0.715, 0.8552, 0.808], ["O", 0.268, 0.8748, 0.7731], ["O", 0.93, 0.476, 0.8493], ["O", 0.082, 0.684, 0.2997], ["O", 0.3867, 0.8508, 0.5517], ["Lu", 0.7718, 0.216, 0.315], ["La", 0.3868, 0.1365, 0.3386], ["Lu", 0.4665, 0.3501, 0.4728], ["La", 0.9317, 0.6108, 0.5079], ["O", 0.5412, 0.182, 0.4799], ["La", 0.0464, 0.6374, 0.7779], ["H", 0.7939, 0.7417, 0.1944], ["H", 0.4048, 0.757, 0.2315], ["H", 0.3229, 0.3615, 0.2577], ["H", 0.9658, 0.4236, 0.1945], ["H", 0.7323, 0.6522, 0.9196], ["H", 0.5962, 0.2463, 0.8864], ["H", 0.0464, 0.7273, 0.8957], ["H", 0.8799, 0.045, 0.9261]]}, "structure_after_r2scan": {"lattice_angstrom": [[11.0, 0.0, 0.0], [-5.5, 9.526, 0.0], [0.0, 0.0, 24.717]], "sites_fractional": [["Mo", 0.2242, 0.6667, 0.0595], ["S", 0.8924, 0.3331, 0.9953], ["S", 0.8895, 0.3306, 0.1213], ["Mo", 0.3914, 0.0002, 0.0589], ["S", 0.0583, 0.6656, 0.9954], ["S", 0.0576, 0.6691, 0.1216], ["Mo", 0.227, 0.1676, 0.0595], ["S", 0.8919, 0.8341, 0.9945], ["S", 0.8946, 0.8364, 0.1204], ["Mo", 0.3916, 0.4999, 0.0593], ["S", 0.0632, 0.1701, 0.9966], ["S", 0.0584, 0.1662, 0.1225], ["Mo", 0.557, 0.8324, 0.0596], ["S", 0.225, 0.5006, 0.9961], ["S", 0.2246, 0.5001, 0.1229], ["Mo", 0.5593, 0.334, 0.0592], ["S", 0.2267, 0.002, 0.995], ["S", 0.2248, 0.9991, 0.1221], ["Mo", 0.7259, 0.6671, 0.0585], ["S", 0.393, 0.3345, 0.9959], ["S", 0.3929, 0.3339, 0.1227], ["Mo", 0.8921, 0.0012, 0.058], ["S", 0.5572, 0.6664, 0.996], ["S", 0.5588, 0.6666, 0.1222], ["Mo", 0.7242, 0.1659, 0.0581], ["S", 0.3906, 0.8325, 0.9959], ["S", 0.3912, 0.8341, 0.1225], ["Mo", 0.8924, 0.4996, 0.0592], ["S", 0.5576, 0.1672, 0.9954], ["S", 0.5588, 0.1665, 0.1221], ["Mo", 0.0594, 0.8346, 0.0575], ["S", 0.7265, 0.4993, 0.9962], ["S", 0.7265, 0.5007, 0.1224], ["Mo", 0.0587, 0.3338, 0.0595], ["S", 0.7203, 0.9973, 0.9961], ["S", 0.7256, 0.0004, 0.122], ["O", 0.0582, 0.755, 0.6838], ["O", 0.5712, 0.7376, 0.5403], ["O", 0.9022, 0.0935, 0.8942], ["O", 0.0588, 0.4807, 0.7181], ["La", 0.6758, 0.7587, 0.4572], ["O", 0.5834, 0.9154, 0.4304], ["O", 0.3642, 0.1758, 0.7225], ["O", 0.9974, 0.4981, 0.213], ["O", 0.1638, 0.0694, 0.3023], ["La", 0.6786, 0.6685, 0.7265], ["Lu", 0.8702, 0.5808, 0.2574], ["O", 0.4864, 0.3631, 0.3777], ["La", 0.3112, 0.6098, 0.5268], ["Lu", 0.5967, 0.5885, 0.5937], ["O", 0.5092, 0.3766, 0.5542], ["O", 0.8236, 0.657, 0.3301], ["La", 0.9462, 0.2784, 0.5559], ["O", 0.2647, 0.4104, 0.2785], ["La", 0.311, 0.3132, 0.7813], ["Lu", 0.6175, 0.2562, 0.5581], ["O", 0.2604, 0.4579, 0.8467], ["O", 0.9561, 0.5985, 0.4107], ["Lu", 0.7282, 0.4689, 0.3791], ["Lu", 0.2218, 0.8225, 0.6137], ["Lu", 0.1663, 0.9745, 0.7167], ["Lu", 0.373, 0.4857, 0.3701], ["Lu", 0.4376, 0.8597, 0.7484], ["O", 0.498, 0.1578, 0.6249], ["La", 0.0343, 0.3587, 0.8667], ["Lu", 0.0706, 0.2001, 0.3068], ["O", 0.8163, 0.6508, 0.5876], ["O", 0.208, 0.3205, 0.6998], ["O", 0.3451, 0.4911, 0.5961], ["O", 0.5308, 0.0602, 0.3199], ["O", 0.1865, 0.008, 0.6311], ["O", 0.2051, 0.0939, 0.8256], ["O", 0.3776, 0.7331, 0.2603], ["La", 0.9098, 0.5189, 0.648], ["Lu", 0.7245, 0.4883, 0.8287], ["La", 0.955, 0.2001, 0.7039], ["La", 0.9493, 0.905, 0.592], ["O", 0.812, 0.2682, 0.6533], ["O", 0.8608, 0.7017, 0.7976], ["O", 0.9807, 0.1322, 0.612], ["O", 0.5522, 0.4735, 0.6693], ["La", 0.4934, 0.6592, 0.8461], ["O", 0.9171, 0.1908, 0.4614], ["O", 0.6822, 0.7873, 0.6456], ["O", 0.7841, 0.7102, 0.2277], ["La", 0.2737, 0.5549, 0.6758], ["O", 0.0805, 0.4921, 0.4955], ["O", 0.0854, 0.8204, 0.8792], ["Lu", 0.0396, 0.7846, 0.3632], ["La", 0.6054, 0.2427, 0.707], ["O", 0.4455, 0.6705, 0.752], ["O", 0.9341, 0.911, 0.3856], ["O", 0.7312, 0.3875, 0.2915], ["O", 0.8428, 0.068, 0.3003], ["O", 0.2462, 0.15, 0.4709], ["O", 0.1485, 0.2742, 0.3836], ["La", 0.7003, 0.0599, 0.8332], ["La", 0.3014, 0.9734, 0.4864], ["La", 0.7674, 0.8317, 0.3114], ["La", 0.4314, 0.8329, 0.3566], ["Lu", 0.0317, 0.0817, 0.4434], ["O", 0.6228, 0.0557, 0.7465], ["O", 0.7761, 0.4678, 0.7419], ["O", 0.7681, 0.2885, 0.3926], ["La", 0.3163, 0.9832, 0.8549], ["O", 0.106, 0.8268, 0.5397], ["O", 0.2625, 0.9118, 0.3924], ["O", 0.6668, 0.597, 0.8938], ["O", 0.2463, 0.5895, 0.3617], ["O", 0.9907, 0.9933, 0.7358], ["O", 0.3884, 0.8242, 0.6645], ["La", 0.0294, 0.4136, 0.4081], ["O", 0.8957, 0.9182, 0.5012], ["O", 0.1352, 0.5962, 0.6068], ["O", 0.9356, 0.2056, 0.7998], ["O", 0.9926, 0.3564, 0.308], ["Lu", 0.6921, 0.1227, 0.4546], ["La", 0.3357, 0.262, 0.6308], ["O", 0.83, 0.4106, 0.5573], ["Lu", 0.1624, 0.5601, 0.2798], ["O", 0.6884, 0.5395, 0.4573], ["O", 0.5579, 0.6962, 0.3588], ["La", 0.9496, 0.9359, 0.8265], ["O", 0.5409, 0.4926, 0.7986], ["O", 0.3978, 0.5132, 0.4553], ["La", 0.5883, 0.9191, 0.6011], ["O", 0.7019, 0.1142, 0.5411], ["O", 0.5859, 0.2311, 0.8504], ["O", 0.46, 0.8758, 0.8416], ["O", 0.7058, 0.8576, 0.8154], ["O", 0.2528, 0.8722, 0.772], ["O", 0.925, 0.4901, 0.8522], ["O", 0.0758, 0.6946, 0.2933], ["O", 0.378, 0.855, 0.5496], ["Lu", 0.7567, 0.2139, 0.3125], ["La", 0.3673, 0.1322, 0.3411], ["Lu", 0.4578, 0.354, 0.4701], ["La", 0.9223, 0.611, 0.5064], ["O", 0.5307, 0.1849, 0.4766], ["La", 0.0313, 0.6367, 0.7734], ["H", 0.7178, 0.6952, 0.1993], ["H", 0.3923, 0.8058, 0.2351], ["H", 0.3324, 0.4283, 0.2504], ["H", 0.9513, 0.3977, 0.2181], ["H", 0.7436, 0.6657, 0.9152], ["H", 0.5941, 0.2487, 0.8891], ["H", 0.0267, 0.72, 0.8854], ["H", 0.8826, 0.0497, 0.9292]]}, "definitions": "The barrier for holes is the channel's valence edge less the insulator's, and that for electrons is the insulator's conduction edge less the channel's. By our own rule, the glass's valence edge passes over one filled level for every 20 anions, which in oxides usually puts it 0.2 to 0.7 eV under the highest, and with nitrogen can put it further. Its conduction edge passes over up to as many empty levels that are spread over fewer than ten atoms.", "run_times": ["r²SCAN and HSE06 on the channel in our DFT code, 2 runs (3 to 12 atoms): 8 to 30 s each on 16 vCPUs (AMD EPYC, Intel Xeon).", "melt, quench and vibrations of the glass with PET-MAD, 6 runs (95 atoms): 1,756 to 2,484 s each on 4 vCPUs (AMD EPYC).", "r²SCAN relaxation of the glass in our DFT code, 6 runs (95 atoms): 167 to 783 s each on 16 vCPUs (AMD EPYC).", "levels of the glass in our DFT code, once with HSE06 and twice with dielectric-dependent PBE0, 6 runs (95 atoms): 409 to 747 s each on 16 vCPUs (AMD EPYC, Intel Xeon).", "melt and quench of the film with PET-MAD, 16 runs (112 atoms): 1,248 to 2,432 s each on 4 vCPUs (AMD EPYC).", "relaxation of the sheet on the film with PET-MAD and D3, 16 runs (148 atoms): 366 to 640 s each on 4 vCPUs (AMD EPYC).", "r²SCAN+rVV10 relaxation of the stack in our DFT code, 16 runs (148 atoms): 103 to 236 s each on 16 vCPUs (AMD EPYC, Intel Xeon)."]}